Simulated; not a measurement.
{"formula": "Ba2AgAs", "space_group": "Fm-3m", "property": "lattice thermal conductivity", "of": {"temperature_K": 600}, "method": {"name": "the phonons' Boltzmann equation with three-phonon, four-phonon and isotope scattering, and wave-like tunnelling between branches, on forces from r²SCAN+rVV10", "program": "The DFT code, phono3py 4.13 and FourPhonon 1.3, with our own scripts for the force constants", "known_error": "In our tests near 300 K, some in PBEsol, crystals that were too anharmonic for this method or had imaginary modes came out at 0.3 to 4 times the measured value."}, "notes": ["The crystal is taken as perfectly ordered, and any mixing of its elements on one kind of site, as in a solid solution, would usually lower the conductivity, and greatly if their masses differ widely.", "Wavevectors q are in the reciprocal axes of the conventional cell."], "caution": "Some of these results are doubtful; see the notes after them.", "structure": {"cell": {"a": 7.969}, "sites": [["Ba", "8c", 0.25, 0.25, 0.25], ["Ag", "4a", 0, 0, 0], ["As", "4b", 0.5, 0.5, 0.5]], "relaxed_in": "r²SCAN+rVV10", "starting_structure": "a calculated one from the Alexandria database"}, "values": {"conductivity_W_per_m_K": null}, "ground_state": {"method": "r²SCAN+rVV10", "program": "dft", "energy_above_hull_meV_per_atom": 79, "magnetic_order": "none"}, "notes_on_the_results": {"notes": ["The conductivity isn't settled, since in displacements as large as thermal motion's at 600 K the cubic forces are 33.9% of the harmonic ones, and we trust force constants of the lattice at rest only up to 30%. Its phonons' widths are on average 7.7% of their frequencies. The fitted force constants give no imaginary phonon.", "The solution itself came to 0.54 W/(m K), as a mean over directions. That and the figures below may be far off, and count as no values. In our tests, crystals that were too anharmonic mostly came out at 0.4 to 0.9 times their measured conductivities, but CuI at 4 times. The force constants were fitted to the forces in 72 randomly displaced supercells, with Born charges found by perturbation theory with r²SCAN.", "The heat capacity is 1.31 MJ/(m³ K). In displacements as large as classical thermal motion's, the cubic forces are 34% of the harmonic ones. The strongest bonds set that figure, which says little of a loosely held atom. Over all the modes, most of which carry little heat, the phonons' widths are on average 7.7% of their frequencies. Four-phonon collisions make 21% of the scattering of those that carry the heat.", "Half of the heat is carried by phonons below 42 cm⁻¹, and nine tenths below 90, in a spectrum that reaches 138. Half is carried by free paths of over 2.3 nm, in modes that hold 3.4% of the heat capacity. Half is carried by phonons that are faster than 1.4 km/s, and half by those that live longer than 2.0 ps. These medians follow whichever modes still carry the heat, so more scattering can raise them.", "By frequency, in steps of 20 cm⁻¹ from zero, the shares of the heat are 23, 26, 17, 18, 9 and 5%, with 2% above 120. By branch, counted from the lowest at each wavevector, the first 6 carry 16, 18, 24, 6, 13 and 7%, and the other 6 together 17%.", "These are the 8 modes with the largest shares of the heat on this mesh of 3,375 wavevectors, each with its number of equivalent wavevectors, its frequency, speed and lifetime, and their joint share: branch 3 at q = (2/15, 0, 0), ×6, 19 cm⁻¹, 3.3 km/s, 18 ps, 4.5%; branch 3 at q = (1/15, 1/15, 1/15), ×8, 16 cm⁻¹, 3.2 km/s, 10 ps, 3.4%; branch 1 at q = (1/15, 1/15, 1/15), ×8, 9 cm⁻¹, 1.9 km/s, 26 ps, 3.1%; branch 2 at q = (1/15, 1/15, 1/15), ×8, 9 cm⁻¹, 1.9 km/s, 26 ps, 3.1%; branch 3 at q = (1/5, 1/15, 1/15), ×24, 30 cm⁻¹, 3.0 km/s, 4.7 ps, 2.9%; branch 3 at q = (2/15, 2/15, 0), ×12, 26 cm⁻¹, 3.1 km/s, 5.5 ps, 2.0%; branch 2 at q = (1/5, 1/5, 1/15), ×24, 22 cm⁻¹, 1.5 km/s, 12 ps, 1.6%; branch 3 at q = (4/15, 2/15, 0), ×24, 39 cm⁻¹, 2.8 km/s, 3.3 ps, 1.5%. The modes nearest Γ also stand for the longer waves that the mesh misses, so their shares, and those of the lowest frequencies, depend on the mesh. The four-phonon rates are sampled at random, so the lifetime and share of a mode that is scattered mostly that way can be far off.", "It would be 25% higher without four-phonon scattering, the same with one isotope of each element, and the same by relaxation times, which treat every collision as resisting the flow. Tunnelling between modes gives 20% of it, or 0.11 W/(m K), which is left out of the shares of the heat above. Our own correction for the longest sound waves, which phono3py's mesh samples poorly, gives 7% of the conductivity. In grains of 100 nm, whose walls scatter every phonon, it is 0.50 W/(m K), or 93% as much. That includes 0.11 W/(m K) of tunnelling, which was calculated again with the walls' scattering added to the modes' widths. Of the heat in those grains, tunnelling aside, half is carried below 49 cm⁻¹ and nine tenths below 94, and the lowest three branches carry 53%. Tunnelling isn't calculated again for the mean values without four-phonon scattering and with one isotope of each element, but is held at 0.11 W/(m K).", "By the fitted force constants, the lowest optical mode at Γ is 71 cm⁻¹, with 71% of its kinetic energy on Ag and 20% on As; and the lowest mode of the waves that double the cell, at X, is 39 cm⁻¹, moving the atoms mostly across the wavevector, with 54% of its kinetic energy on Ag, 34% on Ba and 13% on As. Under 40 cm⁻¹ the fit can be off by tens of cm⁻¹, and can hide a weak instability. A mode can be low because its atoms are heavy, so these shares needn't show which atom is held most loosely.", "At 600 K its phonons are strongly damped. Heat then also shifts their frequencies, which is left out, and can change the value by a third or more.", "A separate calculation of its harmonic spectrum, by frozen waves, found no imaginary mode at its own wavevectors.", "The remaining notes are on the crystal's structure and ground state.", "In r²SCAN+rVV10, a gap as narrow as this crystal's is often half the real one, or less."]}, "run_times": {"this_property": ["Drawing of randomly displaced supercells: 1 s on 4 vCPUs (Intel Xeon).", "r²SCAN+rVV10 single point, 44 runs: from 5 s (28 atoms, 2×2×2 k-mesh) to 30 s (32 atoms, 24 k-points) on 16 vCPUs, summing to 9.3 min.", "r²SCAN+rVV10 single point, 32 runs: from 7 s (16 atoms, 2×2×2 k-mesh) to 46 s (28 atoms, 6 k-points) on 4 vCPUs, summing to 12 min.", "r²SCAN DFPT permittivity and Born charges with their ground state (4 atoms, 7×7×7 k-mesh, 9×9×9 k-mesh for the density and further k-points of its own for the field's response): 37 s on 4 vCPUs (AMD EPYC).", "phono3py and FourPhonon, phonon Boltzmann transport with three-phonon scattering and randomly sampled four-phonon processes, after a fit of force constants to given forces (4 atoms, 3,375 three-phonon q-points): 80 s on 16 vCPUs (Intel Xeon).", "Together these used 3.7 vCPU-hours."]}}